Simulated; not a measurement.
{"material": "amorphous C₆₇Si₃₃ at 2.594 g/cm³", "family": "covalent amorphous films", "design": {"base": "C", "second": "Si", "second_percent": 33, "third": null, "third_percent": 0, "fourth": null, "fourth_percent": 0, "packing": 94}, "nominal_atomic_percent": {"C": 67.0, "Si": 33.0}, "method": "One cell of this glass, which learned potentials quenched from the melt and DFT then relaxed. One cell's values scatter about the glass's. Springs hindered gas molecules from forming while it was hot, and where there is Si they also hinder any O from bonding to C or H. The density is an input. So fast a quench leaves far more dangling bonds than a real film has, and the composition may really crystallise or unmix. VASP then calculated the cells in r²SCAN+rVV10 at one k-point, without spin. A cell counts as relaxed if no force is over 0.15 eV/Å. A learned potential proposes how the ions follow a strain or a field, and directions in which it slides are pinned. That can leave one cell's modulus a fifth too high. The moduli are Voigt's averages, an upper bound. Neighbours are counted within 0.4 Å of the sum of their covalent radii but not across four-membered rings, and their means are over the atoms other than hydrogen. The mean bond length averages each kind of bond's median, and leaves out bonds to hydrogen. The formation energy is from the elements' crystals and molecules, whose runs had their own cutoff and k-meshes, with no correction. The electrons' responses are plain r²SCAN's. The spectrum is of independent electrons on a finer mesh, with the empty bands raised by HSE06's shift. The index is at 633 nm, from ε∞ in a finite field, with that spectrum's dispersion. A defect's absorption can pull a cell's index below √ε∞.", "check_against_measurements": {"summary": "Against measurements on deposited films, at their measured densities, this method's mean error, and its root-mean-square error in a change, were: Young's modulus 15% high and 31% (9 cases, and 4 with no value); index 31% high and 76% (10 cases, and 7 with no value); dielectric constant κ 4% low and 23% (13 cases, and 1 with no value). Over amorphous materials of all sorts, they were 1% high and 2% for 50 bond lengths, and 1% high and 13% for 53 coordination numbers. The index did no better than predicting no change. No formation energy or thermal conductivity was compared.", "properties": {"Young's modulus": {"bar": "missed, with an error in a change of 31%, against a bar of 22% and 143% for predicting no change", "least_change_taken_as_resolved": "37%"}, "dielectric constant κ": {"bar": "missed, with an error in a change of 23%, against a bar of 15% and 40% for predicting no change", "least_change_taken_as_resolved": "27%"}, "mean bond length": {"bar": "missed, with an error in a change of 2.7% among films, against a bar of 2% and 22% for predicting no change", "least_change_taken_as_resolved": "4%"}, "mean coordination number": {"bar": "missed, with an error in a change of 13% (15% among films), against a bar of 10% and 69% for predicting no change", "least_change_taken_as_resolved": "17%"}}, "failed": {"refractive index": "an error in a change of 76%, against a bar of 3.5% and 18% for predicting no change"}}, "atoms_in_the_cell": {"C": 67, "Si": 33}, "density_g_per_cm3": 2.594, "youngs_modulus_gpa": 257.709, "mean_coordination": 3.6, "mean_bond_length_angstrom": 1.768, "formation_energy_ev_per_atom": 0.424, "pressure_gpa": -0.802, "bulk_modulus_gpa": 151.102, "shear_modulus_gpa": 105.988, "hse06_gap_between_levels_at_gamma_ev": 0.656, "failures": ["It gave no response to a field. Its ε∞ was very uneven or far too large, as a level in the gap can make it, and is left out."], "structure_from_the_learned_potential": {"cubic_cell_side_angstrom": 10.349, "positions_angstrom": {"C": [[9.835, 8.08, 0.679], [9.361, 0.635, 1.967], [4.161, 1.597, 5.05], [1.899, 1.874, 9.872], [6.324, 10.29, 10.238], [6.847, 3.117, 0.413], [0.372, 9.843, 3.781], [5.582, 7.182, 7.811], [1.582, 5.818, 4.193], [2.154, 9.221, 2.455], [3.711, 2.125, 7.452], [1.559, 10.198, 1.721], [0.52, 1.703, 7.462], [6.713, 9.418, 7.329], [0.048, 6.309, 8.543], [4.831, 4.94, 7.639], [6.984, 3.682, 1.753], [2.124, 8.563, 7.809], [4.957, 9.641, 1.843], [9.513, 3.612, 9.464], [4.606, 4.493, 3.684], [8.491, 0.17, 5.809], [9.711, 4.419, 6.343], [7.237, 5.372, 7.866], [6.053, 9.896, 2.763], [5.767, 3.238, 9.933], [4.356, 3.776, 10.107], [4.508, 6.276, 7.839], [7.854, 7.571, 8.559], [5.166, 1.616, 7.526], [7.023, 2.658, 4.72], [8.799, 0.64, 0.574], [9.01, 5.712, 3.973], [0.155, 7.707, 5.817], [6.758, 6.347, 3.236], [5.321, 8.64, 7.597], [2.193, 2.755, 5.429], [9.835, 2.607, 4.418], [0.726, 4.061, 1.935], [6.863, 6.698, 8.056], [7.994, 8.099, 4.357], [8.334, 0.56, 2.866], [7.161, 0.166, 2.188], [3.533, 1.709, 3.817], [4.789, 8.398, 5.104], [2.909, 8.373, 6.594], [5.145, 9.752, 0.389], [1.475, 9.032, 3.714], [1.806, 4.403, 8.452], [6.96, 10.183, 5.954], [2.541, 9.739, 8.73], [7.361, 0.246, 0.794], [6.189, 4.513, 7.546], [2.323, 2.527, 3.985], [3.319, 2.216, 6.027], [9.871, 6.963, 1.479], [7.919, 6.789, 3.918], [4.294, 8.624, 6.43], [2.255, 4.192, 1.605], [9.323, 9.415, 8.266], [7.793, 1.673, 8.309], [4.154, 6.661, 1.667], [8.897, 5.914, 0.906], [7.938, 8.808, 8.032], [1.425, 5.728, 8.578], [0.401, 0.438, 2.522], [3.975, 7.753, 4.146]], "Si": [[9.125, 4.891, 8.009], [0.009, 5.941, 5.339], [0.248, 5.804, 2.876], [9.453, 9.045, 4.959], [8.312, 2.259, 9.949], [0.284, 8.051, 7.58], [2.28, 1.125, 8.121], [4.426, 1.434, 2.244], [0.751, 2.938, 8.893], [4.136, 8.944, 9.315], [1.574, 0.094, 10.257], [9.816, 9.649, 10.073], [0.693, 2.407, 3.088], [9.231, 0.76, 7.432], [2.108, 7.682, 4.905], [8.447, 1.422, 4.463], [6.426, 9.08, 4.508], [0.463, 2.905, 6.015], [3.57, 3.807, 8.347], [3.741, 8.285, 2.337], [3.106, 2.713, 0.694], [5.867, 3.228, 3.229], [9.14, 6.967, 9.74], [6.363, 0.469, 8.469], [7.419, 5.375, 1.917], [4.946, 6.225, 3.271], [9.698, 4.285, 0.759], [3.481, 5.41, 0.607], [2.973, 6.866, 8.818], [5.875, 1.452, 5.755], [8.594, 3.971, 4.825], [6.343, 2.839, 8.175], [2.827, 4.424, 3.476]]}}, "structure_relaxed_by_dft": {"cubic_cell_side_angstrom": 10.349, "positions_angstrom": {"C": [[9.819, 8.113, 0.7], [9.315, 0.625, 1.959], [4.162, 1.624, 5.077], [1.914, 1.902, 9.887], [6.28, 10.279, 10.22], [6.888, 3.163, 0.463], [0.355, 9.836, 3.76], [5.548, 7.166, 7.809], [1.576, 5.796, 4.223], [2.142, 9.226, 2.425], [3.693, 2.148, 7.468], [1.525, 10.201, 1.694], [0.518, 1.712, 7.468], [6.684, 9.412, 7.331], [0.036, 6.361, 8.546], [4.867, 4.902, 7.623], [7.131, 3.635, 1.827], [1.998, 8.757, 7.635], [4.981, 9.436, 1.766], [9.529, 3.629, 9.452], [4.645, 4.485, 3.688], [8.482, 0.158, 5.81], [9.705, 4.434, 6.346], [7.253, 5.395, 7.857], [5.936, 9.947, 2.728], [5.802, 3.267, 9.972], [4.391, 3.758, 10.144], [4.509, 6.23, 7.848], [7.801, 7.597, 8.616], [5.158, 1.642, 7.556], [7.029, 2.667, 4.769], [8.762, 0.632, 0.561], [8.905, 5.638, 3.861], [0.052, 7.678, 5.769], [6.736, 6.365, 3.206], [5.269, 8.641, 7.61], [2.194, 2.798, 5.434], [9.817, 2.604, 4.432], [0.755, 4.047, 1.952], [6.838, 6.707, 8.077], [7.95, 8.137, 4.294], [8.27, 0.57, 2.854], [7.108, 0.16, 2.154], [3.522, 1.682, 3.846], [4.765, 8.388, 5.128], [2.829, 8.398, 6.566], [5.128, 9.636, 0.352], [1.457, 9.024, 3.688], [1.804, 4.447, 8.421], [6.941, 10.192, 5.951], [2.491, 9.75, 8.7], [7.327, 0.205, 0.774], [6.227, 4.505, 7.502], [2.319, 2.496, 3.991], [3.327, 2.267, 6.04], [9.912, 6.988, 1.489], [7.873, 6.817, 3.903], [4.267, 8.624, 6.41], [2.299, 4.168, 1.643], [9.292, 9.417, 8.254], [7.783, 1.676, 8.31], [4.155, 6.611, 1.676], [8.953, 5.904, 0.913], [7.91, 8.808, 8.035], [1.42, 5.775, 8.598], [0.361, 0.434, 2.508], [3.944, 7.698, 4.135]], "Si": [[9.125, 4.943, 8.018], [10.342, 5.912, 5.323], [0.29, 5.792, 2.869], [9.426, 9.058, 4.93], [8.313, 2.271, 9.948], [0.223, 8.084, 7.53], [2.282, 1.147, 8.129], [4.517, 1.543, 2.33], [0.768, 2.956, 8.881], [4.087, 8.914, 9.243], [1.537, 0.123, 10.23], [9.797, 9.671, 10.059], [0.682, 2.398, 3.106], [9.22, 0.765, 7.436], [2.096, 7.651, 4.87], [8.431, 1.413, 4.471], [6.365, 9.107, 4.502], [0.46, 2.912, 6.018], [3.584, 3.822, 8.369], [3.704, 8.239, 2.346], [3.148, 2.692, 0.711], [5.945, 3.217, 3.258], [9.104, 6.987, 9.765], [6.342, 0.474, 8.448], [7.73, 5.283, 2.146], [4.928, 6.222, 3.277], [9.78, 4.283, 0.734], [3.515, 5.367, 0.566], [3.076, 6.706, 9.003], [5.871, 1.47, 5.8], [8.572, 3.937, 4.877], [6.352, 2.868, 8.202], [2.839, 4.368, 3.522]]}}, "run_times": ["melt and quenches on learned NEPs in LAMMPS, and an anneal on PET-MAD-S 1.6, 6 runs (100 atoms): 2,757 to 5,948 s each on 4 vCPUs (AMD EPYC, Intel Xeon).", "r²SCAN+rVV10 relaxation in VASP, 5 runs (100 atoms): 418 to 800 s each on 16 vCPUs (AMD EPYC).", "r²SCAN response to a field in VASP, 2 runs (100 atoms): 1,748 to 2,065 s each on 16 vCPUs (AMD EPYC).", "r²SCAN+rVV10 force constants in VASP, 2 runs (100 atoms): 467 to 761 s each on 16 vCPUs (AMD EPYC).", "r²SCAN+rVV10 elastic constants in VASP, 5 runs (100 atoms): 627 to 1,156 s each on 16 vCPUs (AMD EPYC).", "HSE06 levels in VASP, 3 runs (100 atoms): 88 to 136 s each on 16 vCPUs (AMD EPYC, Intel Xeon).", "r²SCAN optical spectrum in VASP, 3 runs (100 atoms): 343 to 435 s each on 16 vCPUs (AMD EPYC).", "r²SCAN response to a field in VASP, with no result: 54 s on 16 vCPUs (AMD EPYC)."]}